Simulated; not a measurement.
{"formula": "CaHgSn", "space_group": "P6_3mc", "property": "band gap", "method": {"name": "HSE06, without phonons or spin–orbit coupling, but for the values that name the coupling", "program": "dft", "known_error": "In our tests HSE06 closed several narrow gaps, of up to 0.3 eV, and an optical one of 0.75 eV. A zero can also be false where the real crystal has a lower symmetry."}, "structure": {"cell": {"a": 4.834, "c": 7.809}, "sites": [["Ca", "2a", 0, 0, 0], ["Hg", "2b", "1/3", "2/3", 0.1854], ["Sn", "2b", "1/3", "2/3", 0.7873]], "relaxed_in": "r²SCAN", "starting_structure": "a calculated one from the Materials Project"}, "values": {"band_gap_eV": 0.0, "band_gap_with_spin_orbit_eV": 0.0}, "ground_state": {"method": "r²SCAN", "program": "dft", "energy_above_hull_meV_per_atom": 0, "band_gap_eV": 0.0, "band_gap_with_spin_orbit_eV": 0.0, "magnetic_order": "none"}, "notes_on_the_results": {"notes": ["The valence and conduction bands overlap, by at least 0.56 eV.", "When HSE06 is made self-consistent with spin–orbit coupling, any gap is still under 0.05 eV."]}, "run_times": {"this_property": ["HSE06 single point with band energies (6 atoms, 144 k-points, bands at 5 k-points): 82 s on 16 vCPUs (AMD EPYC).", "HSE06+SOC single point with band energies (6 atoms, 144 k-points, bands at 2 k-points): 3.2 min on 16 vCPUs (AMD EPYC).", "Together these used 73 vCPU-minutes."]}}